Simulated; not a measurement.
{"formula": "SrVTeO6", "space_group": "P-31c", "property": "band gap", "method": {"name": "HSE06, without phonons or spin–orbit coupling, but for the values that name the coupling", "program": "dft", "known_error": "In our tests on seven magnetic oxides of Ti or V, HSE06's gap was 0.9 to 2.2 eV wider than the measured one."}, "notes": ["Whether the gap is direct is judged in the zone of the magnetic cell, which is twice as large as the crystal's primitive cell and folds its bands.", "Excitations within a partly filled d shell can absorb light far below this gap.", "That is with the moments along c, and is only an estimate, since a magnet's band edges may be other states in the two methods.", "The remaining notes are on the crystal's structure and ground state.", "r²SCAN can choose the wrong magnetic order, or give one to a crystal that really has none."], "values": {"band_gap_eV": 3.05, "gap_type": "indirect, but nearly direct", "least_direct_gap_eV": 3.06, "band_gap_with_spin_orbit_eV": 3.05, "sizes_of_the_largest_moments_within_atomic_spheres_μB": {"V": 0.8}}, "structure": {"cell": {"a": 5.165, "c": 10.699}, "sites": [["Sr", "2b", 0, 0, 0], ["V", "2c", "1/3", "2/3", 0.25], ["Te", "2d", "2/3", "1/3", 0.25], ["O", "12i", 0.0004, 0.3881, 0.6487]], "relaxed_in": "r²SCAN", "starting_structure": "a calculated one from the Alexandria database"}, "ground_state": {"method": "r²SCAN", "program": "dft", "energy_above_hull_meV_per_atom": 22, "band_gap_eV": 0.89, "band_gap_with_spin_orbit_eV": 0.89, "magnetic_order": "antiferromagnetic"}, "notes_on_the_results": {"notes": ["Spin–orbit coupling doesn't change the gap in r²SCAN on this structure, and so is taken not to change HSE06's."]}, "run_times": {"this_property": ["HSE06 single point with band energies (36 atoms, 16 k-points, bands at 4 k-points, spin-polarised): 2.0 min on 16 vCPUs (AMD EPYC)."]}}